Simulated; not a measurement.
{"formula": "BaAl2O4", "space_group": "P6_3", "property": "second-order optical susceptibility", "method": {"name": "r²SCAN perturbation theory to third order, for the electrons at low frequency with the ions held", "program": "The DFT code, with our own scripts for the figures over directions", "known_error": "In our tests on 17 crystals with gaps over 1.5 eV in r²SCAN, a main entry was typically 15% from the one measured with infrared light and at worst 3 times it, in NaNO₂, and small entries were far rougher."}, "notes": ["The response has local fields but no excitons, and keeps r²SCAN's own gap, which is about 4.8 eV on its k-mesh, though a mesh can miss the band edges.", "d is half of χ⁽²⁾, in Voigt's notation with x along a and z along c. Symmetry, and Kleinman's at low frequency, gives the entries that aren't listed, and all change sign in the inverted crystal.", "A powder's d is Kurtz and Perry's root mean square over orientations, which ignores phase matching. The largest d is a size, without its sign.", "Miller's ratio is the powder's d over the cube of the mean linear susceptibility.", "The remaining notes are on the crystal's structure and ground state.", "The gap in r²SCAN is typically 20 to 30% too narrow, by our tests."], "values": {"powder_d_pm_per_V": 0.01, "largest_d_with_pump_and_harmonic_polarised_alike_pm_per_V": 0.02, "light_polarised_for_that_d": "along c", "d_pm_per_V": {"d33": -0.02, "d31": 0.0}, "refractive_indices_for_light_polarised": {"across c": 1.691, "along c": 1.692}, "miller_ratio_pm_per_V": 0.001}, "structure": {"cell": {"a": 10.458, "c": 8.789}, "sites": [["Ba", "2a", 0, 0, 0], ["Ba", "6c", 0.0077, 0.5009, 0.0121], ["Al", "2b", "1/3", "2/3", 0.2018], ["Al", "2b", "1/3", "2/3", 0.8009], ["Al", "6c", 0.1539, 0.3281, 0.7048], ["Al", "6c", 0.1552, 0.3311, 0.3181], ["O", "2b", "1/3", "2/3", 1.0013], ["O", "6c", -0.0031, 0.8197, 0.7342], ["O", "6c", -0.0004, 0.3136, 0.8006], ["O", "6c", 0.1112, 0.3212, 0.5114], ["O", "6c", 0.1818, 0.6846, 0.7439], ["O", "6c", 0.1792, 0.5009, 0.2565]], "relaxed_in": "r²SCAN", "starting_structure": "a measured one from the Crystallography Open Database"}, "ground_state": {"method": "r²SCAN", "program": "dft", "energy_above_hull_meV_per_atom": 0, "magnetic_order": "none"}, "run_times": {"this_property": ["r²SCAN DFPT Raman tensors and χ⁽²⁾ with their ground state (56 atoms, 2×2×2 k-mesh, 12-point k-mesh for the density and further k-points of its own for the field's response): 3.5 min on 16 vCPUs (AMD EPYC)."]}}